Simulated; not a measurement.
{"formula": "V6CrFe", "space_group": "C2/m", "property": "electric field gradients and quadrupole couplings", "method": {"name": "r²SCAN", "program": "dft", "known_error": "In our tests on 74 crystals, none a known magnet or with a U, 83 quadrupole couplings lay typically 10% from the measured ones, but small ones can be far off, and in four salts with nearly degenerate d orbitals Fe's Mössbauer splittings were mostly 1.6 to 3 times too large."}, "notes": ["The gradients are for atoms at rest. Vzz is the tensor's principal value of largest size. A coupling is the size of eQVzz/h, for the isotope's tabulated quadrupole moment Q (Stone, IAEA, INDC(NDS)-0833, 2021). A site's number counts its element's sites in the structure's order.", "The gradients are those of the magnetic state, whose order, uneven filling of the orbitals or slight distortion can give a site a gradient or an asymmetry that the structure's symmetry forbids. Where it makes a site's atoms differ, the largest is given. An NQR line leaves out the hyperfine field of that order, which would split it.", "The remaining notes are on the crystal's structure and ground state.", "r²SCAN puts the magnetic metals Cr, Fe and Co too low in energy beside many of their compounds, so one that has been made can seem unstable, most of all where that element is among its competing phases.", "r²SCAN can give a metal moments that are too large, or that the real one lacks, and can choose the wrong order."], "caution": "Some of these results are doubtful; see the notes after them.", "values": {"sites": {"V1": {"Vzz_1e21_V_per_m2": 1.87, "asymmetry": 0.44, "Vzz_axis": "at 48° to its shortest bond (to V)", "isotope": "51V", "quadrupole_coupling_size_MHz": 2.35, "highest_NQR_line_MHz": 0.493}, "V2": {"Vzz_1e21_V_per_m2": 1.39, "asymmetry": 0.4, "Vzz_axis": "at 52° to its shortest bond (to Fe)", "isotope": "51V", "quadrupole_coupling_size_MHz": 1.75, "highest_NQR_line_MHz": 0.368}, "Cr": {"Vzz_1e21_V_per_m2": -0.71, "asymmetry": 0.8, "isotope": "53Cr", "quadrupole_coupling_size_MHz": 2.56, "highest_NQR_line_MHz": 1.41}, "Fe": {"Vzz_1e21_V_per_m2": 0.58, "asymmetry": 0.73}}}, "structure": {"cell": {"a": 5.08, "b": 8.197, "c": 4.984, "beta": 98.58}, "sites": [["V", "4i", 0.2484, 0, 0.4986], ["V", "8j", 0.1245, 0.25, 0.7502], ["Cr", "2a", 0, 0, 0], ["Fe", "2b", 0, 0.5, 0]], "relaxed_in": "r²SCAN", "starting_structure": "a calculated one from the Alexandria database"}, "ground_state": {"method": "r²SCAN", "program": "dft", "energy_above_hull_meV_per_atom": 42, "magnetic_order": "antiferromagnetic"}, "notes_on_the_results": {"notes": ["By Löwdin's projections, V1's d orbitals hold 4.05 electrons, and dxy + dx²−y² − (dxz + dyz)/2 − dz² is −0.01, with z along the axis of Vzz; V2's d orbitals hold 4.03 electrons, and dxy + dx²−y² − (dxz + dyz)/2 − dz² is +0.01, with z along the axis of Vzz. These counts move charge from anions to cations, so they compare only between sites with like neighbours, and to about 0.03 electron. A positive imbalance makes Vzz more positive, but uneven p orbitals, which aren't counted, often outweigh it.", "At Cr and Fe, a coarser mesh of k-points may change the gradient by up to a quarter, or by 0.04 × 10²¹ V/m² where it is small.", "Where the asymmetry is near 1, Vzz's sign and axis say little."]}, "run_times": {"this_property": ["r²SCAN single point with electric field gradients, 2 runs (16 atoms, spin-polarised): 99 s (450 k-points) and 2.1 min (896 k-points) on 16 vCPUs (AMD EPYC).", "r²SCAN single point (16 atoms, 450 k-points, spin-polarised): 82 s on 16 vCPUs (AMD EPYC).", "Together these used 83 vCPU-minutes."]}}